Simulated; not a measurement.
{"formula": "KLiFe2Br8", "space_group": "P-3", "property": "Bader charges", "method": {"name": "r²SCAN+U+rVV10 (U = 2.5 eV on Fe), with Bader's analysis of the density", "program": "our DFT code", "known_error": "In our tests on over 100 crystals, our DFT code's and VASP's mean charges of an element differed by 0.01 e in the median, and by about 0.3 e at most, in perchlorates, where our DFT code's match a calculation with all the electrons."}, "notes": ["A Bader charge is not an oxidation state: in a salt it's usually smaller, and in an alloy it also counts how the atoms share the space.", "Our own script averages the atoms' charges, and gives any maximum of the density on a bond between two like atoms of a non-metal or metalloid to those atoms.", "The remaining notes are on the crystal's structure and ground state.", "In our tests on five chlorides and bromides, the gap in r²SCAN with a U was up to 1.5 eV too narrow.", "r²SCAN+U+rVV10 can choose the wrong magnetic order, or give one to a crystal that really has none."], "values": {"mean_charges_e": {"K": 0.9, "Li": 0.91, "Fe": 1.42, "Br": -0.58}, "mean_basin_volumes_Å3": {"K": 25.0, "Li": 3.9, "Fe": 12.4, "Br": 37.9}}, "structure": {"cell": {"a": 6.629, "c": 9.371}, "sites": [["K", "1a", 0, 0, 0], ["Li", "1b", 0, 0, 0.5], ["Fe", "2d", "1/3", "2/3", 0.2534], ["Br", "2d", "1/3", "2/3", 0.0031], ["Br", "6g", -0.0045, 0.324, 0.326]], "relaxed_in": "r²SCAN+U+rVV10 (U = 2.5 eV on Fe)", "starting_structure": "a calculated one from the Alexandria database"}, "ground_state": {"method": "r²SCAN+U+rVV10", "program": "our DFT code", "energy_above_hull_meV_per_atom": 21, "magnetic_order": "antiferromagnetic"}, "run_times": {"this_property": ["Our DFT code, r²SCAN+U+rVV10 single point with Bader charges (24 atoms, 72 k-points, spin-polarised): 63 s on 16 vCPUs (AMD EPYC)."]}}